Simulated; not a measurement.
{"formula": "CoP", "space_group": "Pnma", "property": "relaxed structure and ground state", "method": {"name": "PBE+D3", "program": "dft", "in_general": "The crystal is relaxed with density functional theory in a plane-wave PAW code, using PBE+D3, with spin. That is PBE, a GGA functional, with the D3(BJ) correction for dispersion forces. DFT starts from a learned potential's guess (PET-MAD or PET-OMat) where that lies near the starting structure, and from the starting structure too where the guess goes far. A few collinear magnetic orders are tried wherever a moment survives, and the relaxation keeps the starting symmetry unless such an order lowers it. All this is at 0 K, for perfectly ordered crystals, without zero-point energy, spin–orbit coupling or a Hubbard U."}, "structure": {"cell": {"a": 5.01, "b": 3.227, "c": 5.477}, "sites": [["Co", "4c", 0.0021, 0.25, 0.1952], ["P", "4c", 0.1893, 0.25, 0.582]], "relaxed_in": "PBE+D3", "starting_structure": "a measured one from the Crystallography Open Database", "before_relaxation": {"space_group": "Pnma", "cell": {"a": 5.076, "b": 3.281, "c": 5.599}, "sites": [["Co", "4c", 0.005, 0.25, 0.2], ["P", "4c", 0.19, 0.25, 0.57]]}}, "values": {"volume_Å3_per_atom": 11.07, "density_g_per_cm3": 6.74, "formation_energy_eV_per_atom": -0.714, "band_gap_eV": 0.0, "magnetic_order": "none"}, "measured": ["Measured at an unlisted temperature: a = 5.076 Å, b = 3.281 Å and c = 5.599 Å (Wyckoff, Crystal Structures, volume 1, 1963; COD 9008928). The relaxed volume is 5.0% smaller. In the measured cell, the relaxed fractional coordinates put every atom within 0.07 Å of its measured place."], "notes_on_the_results": {"notes": ["Relaxed CoP: space group Pnma, 8 atoms in the primitive cell, 11.07 Å³ per atom, 6.74 g/cm³", "Neighbours: Co has 6 P (1 at 2.18, 2 at 2.24 and 3 at 2.32 Å) and 4 Co (2 at 2.58 and 2 at 2.68 Å) [CoP₆ octahedron, angles 71 to 107°]. P has 6 Co (1 at 2.18, 2 at 2.24 and 3 at 2.32 Å).", "Formation energy: −0.714 eV per atom, from ferromagnetic hcp Co (space group P6_3/mmc) and black P (space group Cmce; measured enthalpies usually start from red P or else from white P, which lies higher).", "Magnetism: no moments. No lower state came from starting with parallel or opposed spins.", "Band gap (PBE+D3): none, so it is a metal. The density of states at the Fermi level, averaged over about 0.1 eV, is 0.50 per eV per atom."]}, "run_times": {"this_calculation": ["PBE+D3 single point, 10 runs (8 atoms): from 6 s (90 k-points, spin-polarised) to 20 s (400 k-points, spin-polarised, light settings) on 4 vCPUs, summing to 2.2 min.", "PBE+D3 single point, 2 runs (16 atoms, 192 k-points, spin-polarised, light settings): 6 to 7 s each on 16 vCPUs (AMD EPYC).", "PBE+D3 relaxation (8 atoms, 400 k-points, 6 steps): 20 s on 4 vCPUs (Intel Xeon).", "PBE+D3 single point with band energies (8 atoms, 504 k-points, bands at 405 k-points): 17 s on 4 vCPUs (Intel Xeon).", "s-dftd3, D3 dispersion energies at several volumes (8 atoms): 1 s on 4 vCPUs (AMD EPYC).", "Together these used 15 vCPU-minutes."]}}